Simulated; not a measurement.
{"kind": "a ferroelectric domain wall in a random alloy", "material": "Hf₀.₂₅₀Zr₀.₇₅₀O₂", "phase": "the polar orthorhombic phase (Pca2₁), with its long axis a, its polar and spacer layers of oxygen stacked along b, and its polar axis c. Its non-polar parent is taken as the cubic fluorite", "condition": "on its own relaxed lattice", "wall": "180° wall on (010), with the tetragonal pattern reversed and the polar layers in register, which is locally Pbca", "domains": "B is A under the operation (a,b,−c) about a cation's site of the cubic fluorite. The tetragonal pattern is the oxygen columns' alternating shift along a.", "route": "As the wall moves, each oxygen stays within its own tetrahedron of cations.", "method": "Plane-wave PAW DFT at 0 K, with no applied field and no zero-point energy, in the DFT code, whose builds are named with the runs below. The main method is r²SCAN+rVV10, on whose forces the structures were relaxed. The periodic cell has 168 sites and two walls, and is 35 Å long. It holds one random arrangement (number 1), with the guests spread evenly over the planes, and its lattice is the single domain's, relaxed in the host's shape. The wall's energy is the mean of four walls, from two cells in which the domains have changed places, so that the alloy's local preference for either domain cancels. One wall was then put at four places, 5.1 Å apart, which climbing elastic bands join. The learned potential PET-MAD proposed starts and steps. It relaxed 6 shaken copies of each single domain, 11 of each place of the wall and several starting paths for each band, and DFT tried the lowest. A copy of a single domain in which a row had reversed wasn't counted, though in a rich alloy one can be lower. The values in r²SCAN, PBEsol, LDA and HSE06 are single points on the main method's structures, stretched as each one's lattice of the pure host is, which tend to agree better than separate relaxations would. In a rich alloy the pure host's stretch leaves the other methods under stress. The DFT code's energies are on a shifted 2×2×1 k-mesh, at a cutoff of 540 eV (510 in HSE06). Its search for lower electronic states was on for each of those points, which were closed shells, without spin.", "numerical_checks": "One arrangement in a small cell is only a sample. Along one series of AlScN the wall's energy strayed from a smooth trend by up to about 20%. Barriers hold only for the cell that is named, since in AlN eight lone defects' effects on one changed by 100% of their mean size, on average, in a cell of twice the area.", "series": ["The 180° wall on (010), with the tetragonal pattern reversed and the polar layers in register, which is locally Pbca, moving so that each oxygen stays within its own tetrahedron of cations, in HfO₂ alloyed with Zr, in arrangement 1, changing the share of its Hf that is replaced", "The 180° wall on (010), with the tetragonal pattern reversed and the polar layers in register, which is locally Pbca, moving so that each oxygen stays within its own tetrahedron of cations, in HfO₂ with about 75% of its Hf replaced, in arrangement 1, changing the guests"], "lab_check": "No measured wall energy, barrier or binding energy was found for HfO₂ or ZrO₂, so these values are unchecked. Of the first twelve 180° walls calculated in Hf₀.₅Zr₀.₅O₂, the main method's lowest is the one that is locally Pbca, which is the one that has been imaged (PMC8814215). That is a weak test, since earlier calculations agree. A preprint's line scans find more La at two of HfO₂'s walls than in the domains (arXiv:2603.15041), and our mark, set beforehand, was that La paired with a vacancy binds by over 0.05 eV at more than half of the walls. It does so at four of the six that were calculated, one of them by only 0.07 eV, and the other two give no binding, since the vacancy hops. That too is weak, as it tests only a sign, and our rule for telling a hop was settled after those runs.", "wall_energy_mJ_per_m2": {"r²SCAN+rVV10": -29, "r²SCAN": -18, "PBEsol": -21, "LDA": -30, "HSE06": -7}, "mean_barrier_of_the_three_steps_in_both_directions_mJ_per_m2": {"r²SCAN+rVV10": 561, "r²SCAN": 540, "PBEsol": 503, "LDA": 520, "HSE06": 497}, "agreement": "The methods agree on the sign of the wall's energy, and span 77% of the largest value. The methods agree on the sign of the mean barrier to one step of the wall, and span 11% of the largest value.", "frame": "The wall lies in the xy plane, with the domain A above it and B below, and a step moves it upwards, so that B grows. From the non-polar parent, A's cations are shifted against its anions towards +x, and B's towards −x, and at a 90° wall both towards +z as well. A row is a line of atoms along x.", "steps": [{"band": 1, "cations_beside_the_oxygens_that_move": {"Zr": 6, "Hf": 2}, "barrier_upwards_and_downwards_eV": {"r²SCAN+rVV10": [1.879, 1.897], "r²SCAN": [1.837, 1.852], "PBEsol": [1.696, 1.709], "LDA": [1.699, 1.717], "HSE06": [1.695, 1.701]}}, {"band": 2, "cations_beside_the_oxygens_that_move": {"Zr": 6, "Hf": 2}, "barrier_upwards_and_downwards_eV": {"r²SCAN+rVV10": [1.822, 1.824], "r²SCAN": [1.754, 1.755], "PBEsol": [1.625, 1.627], "LDA": [1.664, 1.666], "HSE06": [1.621, 1.622]}}, {"band": 3, "cations_beside_the_oxygens_that_move": {"Hf": 2, "Zr": 6}, "barrier_upwards_and_downwards_eV": {"r²SCAN+rVV10": [1.903, 1.89], "r²SCAN": [1.84, 1.829], "PBEsol": [1.695, 1.685], "LDA": [1.738, 1.725], "HSE06": [1.678, 1.674]}}], "in_r²SCAN+rVV10": {"lattice_Å": {"a": 5.26, "b": 5.051, "c": 5.073}, "shift_between_the_domains_as_a_share_of_the_pure_host's": 0.996, "wall's_area_in_the_cell_Å2": 53.4, "pure_host's_wall_energy_mJ_per_m2": -39, "bonds_and_charges": {"about": "An ion's neighbours are the counter-ions within 1.27 times the mean of its three shortest bonds.", "in_a_single_domain": {"O": {"least_and_most_Bader_charge": [-1.37, -1.34]}, "Zr": {"ions_by_number_of_neighbours": {"7": 42}, "shortest_mean_longest_bond_Å": [2.027, 2.159, 2.259], "least_and_most_Bader_charge": [2.69, 2.69]}, "Hf": {"ions_by_number_of_neighbours": {"7": 14}, "shortest_mean_longest_bond_Å": [2.027, 2.146, 2.239], "least_and_most_Bader_charge": [2.73, 2.73]}}, "within_2.9_Å_of_the_walls": {"O": {"least_and_most_Bader_charge": [-1.37, -1.34]}, "Zr": {"ions_by_number_of_neighbours": {"7": 10}, "shortest_mean_longest_bond_Å": [2.032, 2.157, 2.23], "least_and_most_Bader_charge": [2.69, 2.69]}, "Hf": {"ions_by_number_of_neighbours": {"7": 6}, "shortest_mean_longest_bond_Å": [2.03, 2.144, 2.215], "least_and_most_Bader_charge": [2.73, 2.73]}}}}, "gap_on_the_k-mesh,_which_misses_Γ,_in_a_single_domain_and_with_the_walls_eV": {"r²SCAN+rVV10": [4.64, 4.58], "HSE06": [5.74, 5.68]}, "structure_in_r²SCAN+rVV10": {"about": "The atoms within 2.9 Å of the plane where the domains were joined, in Å.", "cell": [[5.073, 5.26, 0.0], [-5.073, 5.26, 0.0], [-0.001, 0.001, 35.284]], "atoms": ["O 1.903 0.676 -2.131", "O -0.621 7.210 -2.123", "O 4.460 4.585 -2.894", "O 1.902 5.936 -2.124", "O -0.644 1.959 -2.125", "O -3.139 3.302 -2.887", "O -0.596 4.591 -2.892", "Zr 0.019 0.175 -1.159", "Zr 2.561 2.456 -1.163", "Hf 0.029 5.438 -1.157", "Hf -2.511 2.446 -1.157", "O 1.286 1.379 0.219", "O -1.243 6.507 0.215", "O 1.258 3.903 -0.227", "O 3.792 4.009 -0.213", "O 1.291 6.623 0.221", "O -1.261 1.257 0.225", "O -3.810 3.872 -0.228", "O -1.279 3.999 -0.240", "Zr -0.015 2.809 1.159", "Zr -2.547 5.079 1.158", "Zr -0.011 8.063 1.161", "Hf 2.519 5.084 1.157", "O 0.623 1.962 2.894", "O -1.908 5.939 2.895", "O 0.645 4.600 2.120", "O 3.163 3.312 2.123", "O -1.927 0.680 2.893", "O -4.444 4.598 2.116", "O -1.903 3.307 2.137"]}, "run_times": ["r²SCAN+rVV10 relaxation of the unit cell, with starts or steps proposed by the learned potential PET-MAD, and its Berry phases (12 atoms): 73 s on 8 vCPUs (AMD EPYC).", "r²SCAN+rVV10 relaxations and elastic bands of a clean wall in the DFT code, with starts or steps proposed by the learned potential PET-MAD and a rough term for long-range fields (84 atoms): 2,185 s on 16 vCPUs (AMD EPYC).", "r²SCAN+rVV10 single points, with a search for lower electronic states, 2 runs (84 to 168 atoms): 265 to 1,953 s each on 16 vCPUs (AMD EPYC, Intel Xeon).", "r²SCAN+rVV10 relaxations of the alloy's two single domains, in the DFT code, with starts or steps proposed by the learned potential PET-MAD (168 atoms): 322 s on 16 vCPUs (Intel Xeon 6975P-C).", "r²SCAN+rVV10 relaxations of the alloy with the wall at one place, in the DFT code, with starts or steps proposed by the learned potential PET-MAD, 5 runs (168 atoms): 190 to 458 s each on 16 vCPUs (AMD EPYC, AMD EPYC 9755, Intel Xeon).", "r²SCAN+rVV10 elastic bands of one step of the wall, in the DFT code, with starts or steps proposed by the learned potential PET-MAD, 3 runs (168 atoms): 2,309 to 4,409 s each on 16 vCPUs (AMD EPYC, AMD EPYC 9755).", "r²SCAN relaxation of the unit cell, with starts or steps proposed by the learned potential PET-MAD, and its Berry phases (12 atoms): 61 s on 8 vCPUs (AMD EPYC).", "r²SCAN single points, with a search for lower electronic states (168 atoms): 1,565 s on 16 vCPUs (Intel Xeon).", "PBEsol relaxation of the unit cell, with starts or steps proposed by the learned potential PET-MAD, and its Berry phases (12 atoms): 63 s on 8 vCPUs (AMD EPYC).", "PBEsol single points, with a search for lower electronic states (168 atoms): 692 s on 16 vCPUs (Intel Xeon).", "LDA relaxation of the unit cell, with starts or steps proposed by the learned potential PET-MAD, and its Berry phases (12 atoms): 55 s on 8 vCPUs (AMD EPYC).", "LDA single points, with a search for lower electronic states (168 atoms): 314 s on 16 vCPUs (AMD EPYC).", "HSE06 relaxation of the unit cell, with starts or steps proposed by the learned potential PET-MAD (12 atoms): 63 s on 8 vCPUs (AMD EPYC).", "HSE06 single points, with a search for lower electronic states (168 atoms): 16,117 s on 16 vCPUs (Intel Xeon)."]}